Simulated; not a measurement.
{"formula": "MgHf2ZrIr4", "space_group": "R-3m", "property": "magnetic ground state among collinear orders", "method": {"name": "r²SCAN", "program": "dft", "known_error": "On metals with no moment on V to Ni or in an f shell in our tests, it told rightly whether a magnet has a net moment or is an antiferromagnet in 4 of 7, gave moments to 7 of 18 that have no magnetic order, and made weak magnets' moments several times too large. Its competing phases and elements may have used any of our builds. Put on one zero, their energies agreed within 0.13 meV per atom in nine of ten, but about one magnetic run in fifty ended in another state."}, "notes": ["The moments are spins alone, and a site's is that within a sphere whose radius is about 0.4 of its atom's shortest bond.", "A label such as Ir1 counts that element's sites, in the structure's order.", "The values with spin–orbit coupling rest on a further run, with no atom moved and the spins started along c. All the others leave it out.", "The magnetic orders were compared without spin–orbit coupling, which is strong on Ir, and can change which is lowest."], "caution": "Some of these results are doubtful; see the notes after them.", "values": {"magnetic_order": "ferromagnetic", "kind_of_order_is_decided_in_this_method": true, "net_moment_μB_per_formula_unit": 1.36, "magnetisation_T": 0.12, "site_moments_μB": {"Ir1": 0.37, "Ir2": 0.32}, "spin_polarisation_at_fermi_level_percent": -10, "with_spin_orbit": {"sizes_of_spin_moments_μB": {"Ir": 0.33}, "net_spin_moment_μB_per_formula_unit": 1.32}, "without_it_on_the_same_k_points": {"sizes_of_spin_moments_μB": {"Ir": 0.36}, "net_spin_moment_μB_per_formula_unit": 1.43}, "list_of_orders": [{"order": "parallel spins", "energy_meV_per_magnetic_atom": 0}, {"order": "no moments", "energy_meV_per_magnetic_atom": 3.2}]}, "structure": {"cell": {"a": 4.587, "c": 22.472}, "sites": [["Mg", "3a", 0, 0, 0], ["Hf", "6c", 0, 0, 0.2549], ["Zr", "3b", 0, 0, 0.5], ["Ir", "6c", 0, 0, 0.1277], ["Ir", "6c", 0, 0, 0.3779]], "relaxed_in": "r²SCAN", "starting_structure": "a calculated one from the Alexandria database"}, "ground_state": {"method": "r²SCAN", "program": "dft", "energy_above_hull_meV_per_atom": 81}, "notes_on_the_results": {"notes": ["By their coarse meshes of k-points, the list's energies can be several meV off.", "The polarisation is averaged over about 0.1 eV, and is negative since it favours the minority spin.", "In a separate calculation of its elastic constants at 0 K, a strain lowered the structure's energy, so it came out mechanically unstable. These values are for it undistorted.", "DFT often gives a metal weak moments that the real one lacks, so this one's may not be real.", "This is the lowest state found from 19 collinear starts. The list's distances and energies, per Ir, are from rougher runs with fewer k-points, on the structure relaxed from parallel spins. With the full k-points, and relaxed only where that promised a gain, the best other state lies 5.1 meV per Ir higher."]}}